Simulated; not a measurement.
{"formula": "LaAu5Al2", "space_group": "Immm", "property": "optical response and colour of a metal", "method": {"name": "r²SCAN", "program": "dft", "known_error": "In our tests on 21 metals, its reflectance near 633 nm missed the measured one by 4 percentage points in the median, but by 19 to 28 in copper, TiN and AuAl₂, and in an earlier test by 38 in VN."}, "notes": ["The spectrum is that of independent particles, without local fields or spin–orbit coupling. The free electrons' damping isn't calculated, but taken as 0.1 eV. The transitions between bands are smeared by 0.1 eV, and their lifetimes, which would smooth peaks and dips, are left out.", "A reflectance is a flat surface's at normal incidence, and the colour is that of its mirror reflection in daylight. They and ε are means over polarisations. The film is free-standing and has that mean ε, and the sunlight is AM1.5G. The sphere is far smaller than the wavelength, and a value for a range is a mean over photon energy.", "r²SCAN puts the filled d bands of Au too high, so any transitions from them begin too low, in a true metal by some tenths of an eV. r²SCAN misplaces the f levels of La, so the transitions from or to them are unreliable.", "The lowest plasmon is taken as the first energy at which ε₁ rises through zero with an ε₂ under 2, or under 5 if that zero is sharp. The strongest peak of energy loss can lie far higher. Over 8 eV ε₁ often grazes zero, so the plasmon can be many eV wide, and another zero could have counted. Its energy hasn't been tested against measurement."], "structure": {"cell": {"a": 4.199, "b": 7.142, "c": 10.654}, "sites": [["La", "2a", 0, 0, 0], ["Au", "2d", 0.5, 0, 0.5], ["Au", "8l", 0, 0.202, 0.3603], ["Al", "4j", 0.5, 0, 0.2597]], "relaxed_in": "r²SCAN", "starting_structure": "a calculated one from the Alexandria database"}, "values": {"unscreened_plasma_energy_of_free_electrons_eV": 4.88, "least_unscreened_plasma_energy_over_polarisations_eV": 4.47, "polarisation_of_plasmon_and_onset": "along a", "lowest_plasmon_eV": 10.58, "interband_onset_eV": null, "reflectance_percent": {"450 nm": 54, "550 nm": 65, "633 nm": 71, "650 nm": 72}, "permittivity_at_633_nm": {"ε1": -15, "ε2": 16}, "interband_ε2": {"0.5 eV": 81, "0.75 eV": 65, "1 eV": 50, "1.25 eV": 35, "1.5 eV": 25, "2 eV": 14, "3 eV": 7.7, "5 eV": 6.5}, "plasmonic_quality_−ε1/ε2_at_633_nm": 0.93, "colour_CIELAB": {"L*": 85, "a*": 0, "b*": 10, "C*": 10}, "sunlight_absorbed_by_an_opaque_piece_percent": 32, "daylight_through_a_10_nm_film_percent": 31, "width_of_hyperbolic_range_eV": 0.0, "absorption_of_a_small_sphere_in_water_um2_per_um3": {"400 to 700 nm": 24, "700 to 1350 nm": 3.7}, "mean_interband_ε2_from_800_to_2500_nm": 49}, "ground_state": {"method": "r²SCAN", "program": "dft", "energy_above_hull_meV_per_atom": 52, "magnetic_order": "none"}, "notes_on_the_results": {"notes": ["The free electrons' plasma energy is 4.88 eV (5.5 along a, 4.5 along b and 4.7 along c). The plasmon is given for light polarised along a, where the crystal conducts best. With the transitions between bands, the lowest plasmon lies at 10.58 eV, where that polarisation's ε₁ rises through zero and ε₂, with the free electrons' part, is 2.0.", "For light polarised along a, the ε₂ of the transitions between bands is already over 1 at 0.3 eV, the lowest energy that is looked at, so no onset is given. A clear window, in which it stays under 1 just above the plasmon, is looked for only where the plasmon lies under 5 eV.", "At 633 nm, depending on the polarisation, it reflects 75% along a, 66% along b and 72% along c, a contrast of 9 points.", "The absorption of a small sphere of it in water has no strong, clear peak between 0.5 and 5 eV, but rises to 84 μm² per μm³ by 5 eV. The sphere's plasmon needs ε₁ near −3.5 and a small ε₂.", "From 3.16 eV to 4.86 eV, ε₁ is negative for one polarisation and positive for another. But to count as hyperbolic it has to be larger in size than ε₂ in both, and no such range is 0.05 eV wide. Within that stretch it comes nearest at 4.44 eV, where ε is −1.9 + 5.8i along a, 2.2 + 7.9i along b and −3.5 + 7.5i along c."]}, "run_times": {"this_property": ["r²SCAN single point with independent-particle optics (8 atoms, 384 k-points, 96-point k-mesh for the optics, 118 bands, k·p interpolation between the k-points): 63 s on 4 vCPUs (AMD EPYC)."]}}